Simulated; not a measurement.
{"formula": "BaCa(O2)2", "space_group": "P-1", "property": "relaxed structure and formation energy", "method": {"name": "r²SCAN", "program": "dft", "known_error": "On oxides and halides in our tests, it missed measured formation enthalpies by 0.07 eV per atom and volumes by 1% on average. Its competing phases and elements may have used one too. Put on one zero, their energies agreed within 0.13 meV per atom in nine of ten, but about one magnetic run in fifty ended in another state."}, "notes": ["A learned potential took the relaxation's first steps, and DFT finished it. No distortion of lower symmetry was looked for, except any that an order of spins or orbitals brings, so the crystal may be unstable against one.", "The hull is built from a list of measured and predicted phases of these elements, in the same method. Most of those were relaxed by a learned potential and then loosely by DFT, which in a few left the potential's cell as it was.", "A label such as O1 counts that element's sites, in the structure's order.", "The formation energy is relative to bcc Ba, fcc Ca and O₂ molecules.", "Our list of phases has no other structure of this formula, so none was compared.", "The gap in r²SCAN is typically 20 to 30% too narrow, by our tests."], "structure": {"cell": {"a": 3.963, "b": 4.114, "c": 5.643, "alpha": 88.51, "beta": 87.45, "gamma": 80.05}, "sites": [["Ba", "1a", 0, 0, 0], ["Ca", "1h", 0.5, 0.5, 0.5], ["O", "2i", 0.0641, 0.1594, 0.4968], ["O", "2i", 0.4251, 0.4318, 0.8997]], "relaxed_in": "r²SCAN", "before_relaxation": {"source": "a calculated one from the Open Quantum Materials Database", "space_group": "P-1", "cell": {"a": 3.972, "b": 4.143, "c": 5.591, "alpha": 88.48, "beta": 87.24, "gamma": 80.28}, "sites": [["Ba", "1a", 0, 0, 0], ["Ca", "1h", 0.5, 0.5, 0.5], ["O", "2i", 0.054, 0.1656, 0.495], ["O", "2i", 0.421, 0.4273, 0.9017]]}}, "values": {"formation_energy_eV_per_atom": -2.052, "energy_above_hull_meV_per_atom": 72, "cohesive_energy_eV_per_atom": 4.63, "band_gap_eV": 3.11, "gap_is_direct": true, "least_direct_gap_eV": 3.11, "density_g_per_cm3": 4.43, "volume_Å3_per_atom": 15.09, "magnetic_order": "none", "dimensions_of_bonding": 3, "is_polar": false, "nearest_neighbours_Å": {"O–O": 1.47, "Ca–O": 2.28, "Ba–O": 2.69}, "neighbours": {"Ba": "10 O at 2.69 to 2.93 Å [2 more O at 3.61 Å]", "Ca": "6 O (2 at 2.28, 2 at 2.41 and 2 at 2.42 Å) [CaO₆ octahedron, angles 70 to 110°; 2 more O at 2.95 Å]", "O1": "1 O at 1.49 Å, 2 Ca at 2.41 and 2.42 Å and 2 Ba at 2.91 and 2.93 Å", "O2": "1 O at 1.47 Å, 1 Ca at 2.28 Å and 3 Ba (2 at 2.69 and 1 at 2.71 Å)"}, "shortest_distances_of_other_pairs_Å": {"Ba–Ca": 3.81, "Ba–Ba": 3.96, "Ca–Ca": 3.96}, "lowest_mixture_of_other_formulas": [{"formula": "BaO2", "space_group": "I4/mmm", "share_of_atoms": 0.5, "formation_energy_eV_per_atom": -2.087, "structure_is_from": "the Materials Project"}, {"formula": "CaO2", "space_group": "C2/c", "share_of_atoms": 0.5, "formation_energy_eV_per_atom": -2.161, "structure_is_from": "OQMD"}], "energy_above_that_mixture_meV_per_atom": 72}, "notes_on_the_results": {"notes": ["Through its 10 O, Ba shares edges with 8 Ba and 6 Ca, and corners with 2 Ca. Through its 6 O, Ca shares edges with 6 Ba and 2 Ca, and corners with 2 Ba.", "The relaxed crystal is itself among the listed phases, one from OQMD.", "No moments survive from a start with parallel spins.", "The band gap is direct, at the zone-boundary point k = (0, 0.5, 0.5). Here k is in the reciprocal axes of the conventional cell."]}, "run_times": {"relaxation_and_ground_state": ["The learned potential PET-MAD, first guess at the structure, which DFT may not use (6 atoms): 11 s on 4 vCPUs (Intel Xeon).", "r²SCAN single point, 2 runs (6 atoms): 15 s (100 k-points, spin-polarised) and 15 s (420 k-points) on 4 vCPUs.", "r²SCAN relaxation (6 atoms, 100 k-points, 6 steps): 7 s on 4 vCPUs (Intel Xeon 6975P-C).", "r²SCAN single point with band energies, 2 runs (6 atoms, 100 k-points): 5 s (bands at 22 k-points) and 12 s (bands at 323 k-points) on 4 vCPUs (Intel Xeon).", "Together these used 4.3 vCPU-minutes."]}}